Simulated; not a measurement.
{"formula": "LaYMg2Ag4", "space_group": "R-3m", "property": "electric field gradients and quadrupole couplings", "method": {"name": "r²SCAN", "program": "dft", "known_error": "In our tests on 74 crystals, 83 quadrupole couplings of various elements lay typically 10% from the measured ones, and within 25% four times in five, though small ones can be far off."}, "notes": ["The gradients are for atoms at rest. Vzz is the tensor's principal value of largest size. A coupling is the size of eQVzz/h, for the isotope's tabulated quadrupole moment Q (Stone, IAEA, INDC(NDS)-0833, 2021). A site's number counts its element's sites in the structure's order."], "caution": "Some of these results are doubtful; see the notes after them.", "structure": {"cell": {"a": 4.859, "c": 26.501}, "sites": [["La", "3a", 0, 0, 0], ["Y", "3b", 0, 0, 0.5], ["Mg", "6c", 0, 0, 0.2443], ["Ag", "6c", 0, 0, 0.1199], ["Ag", "6c", 0, 0, 0.39]], "relaxed_in": "r²SCAN", "starting_structure": "a calculated one from the Alexandria database"}, "values": {"sites": {"La": {"Vzz_1e21_V_per_m2": -3.51, "asymmetry": 0.0, "Vzz_axis": "along c (towards a neighbouring Ag)", "isotope": "139La", "quadrupole_coupling_size_MHz": 17.5, "highest_NQR_line_MHz": 3.74}, "Y": {"Vzz_1e21_V_per_m2": -1.98, "asymmetry": 0.0}, "Mg": {"Vzz_1e21_V_per_m2": 1.15, "asymmetry": 0.0, "isotope": "25Mg", "quadrupole_coupling_size_MHz": 5.55, "highest_NQR_line_MHz": 1.67}, "Ag1": {"Vzz_1e21_V_per_m2": 2.61, "asymmetry": 0.0}, "Ag2": {"Vzz_1e21_V_per_m2": 5.69, "asymmetry": 0.0}}}, "ground_state": {"method": "r²SCAN", "program": "dft", "energy_above_hull_meV_per_atom": 16, "magnetic_order": "none"}, "notes_on_the_results": {"notes": ["At Y, Mg, Ag1 and Ag2, a coarser mesh of k-points may change the gradient by up to a quarter, or by 0.04 × 10²¹ V/m² where it is small."]}, "run_times": {"this_property": ["r²SCAN single point with electric field gradients, 2 runs (8 atoms): 10 s (1,323 k-points) and 18 s (2,704 k-points) on 16 vCPUs (AMD EPYC)."]}}